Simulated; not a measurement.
{"formula": "C26H24MnN6O2S2", "space_group": "P-1", "property": "magnetic ground state among collinear orders", "method": {"name": "r²SCAN+rVV10", "program": "dft", "known_error": "On insulators without a U in our tests, it told rightly whether a magnet has a net moment or is an antiferromagnet in 124 of 135, missed measured ordered moments by 0.4 μB on average, and gave an order to 9 of 22 that really have none. Its competing phases and elements may have used any of our builds. Put on one zero, their energies agreed within 0.13 meV per atom in nine of ten, but about one magnetic run in fifty ended in another state."}, "notes": ["The moments are spins alone, and a site's is that within a sphere whose radius is about 0.4 of its atom's shortest bond.", "Without a U, the gap in r²SCAN+rVV10 of a compound with moments on an open d shell can be several times too narrow."], "caution": "Some of these results are doubtful; see the notes after them.", "values": {"magnetic_order": "antiferromagnetic", "kind_of_order_is_decided_in_this_method": true, "net_moment_μB_per_formula_unit": 0.0, "site_moments_μB": {"Mn": [4.11, -4.11]}, "list_of_orders": [{"order": "the ground state's order (spins opposed in all of the Mn–Mn pairs at 5.66 Å, all at 8.64 Å and none at 12.67 Å)", "energy_meV_per_magnetic_atom": -13.4}, {"order": "spins opposed in all of the Mn–Mn pairs at 5.66 Å, all at 8.64 Å and all at 12.67 Å", "energy_meV_per_magnetic_atom": -13.4}, {"order": "spins opposed in all of the Mn–Mn pairs at 5.66 Å, none at 8.64 Å and none at 12.67 Å", "energy_meV_per_magnetic_atom": -13.4}, {"order": "spins opposed in all of the Mn–Mn pairs at 5.66 Å, none at 8.64 Å and all at 12.67 Å", "energy_meV_per_magnetic_atom": -13.4}, {"order": "parallel spins", "energy_meV_per_magnetic_atom": 0}]}, "structure": {"cell": {"a": 5.661, "b": 8.641, "c": 12.666, "alpha": 85.59, "beta": 84.66, "gamma": 74.27}, "sites": [["N", "2i", 0.0202, 0.7663, 0.9374], ["N", "2i", 0.0537, 0.4276, 0.1468], ["N", "2i", 0.3253, 0.8913, 0.0809], ["H", "2i", 0.049, 0.4536, 0.3599], ["H", "2i", 0.1208, 0.3624, 0.6933], ["H", "2i", 0.1324, 0.05, 0.2771], ["H", "2i", 0.1994, 0.6235, 0.1531], ["H", "2i", 0.2626, 0.2033, 0.5751], ["H", "2i", 0.3058, 0.7966, 0.7], ["H", "2i", 0.3328, 0.2089, 0.1208], ["H", "2i", 0.3018, 0.4034, 0.8566], ["H", "2i", 0.3733, 0.4385, 0.208], ["H", "2i", 0.3937, 0.6457, 0.9656], ["H", "2i", 0.4161, 0.0536, 0.4127], ["H", "2i", 0.4646, 0.6558, 0.5332], ["Mn", "1a", 0, 0, 0], ["C", "2i", 0.0667, 0.5609, 0.311], ["C", "2i", 0.064, 0.1177, 0.3474], ["C", "2i", 0.113, 0.7183, 0.4685], ["C", "2i", 0.1465, 0.279, 0.1104], ["C", "2i", 0.1372, 0.2033, 0.5153], ["C", "2i", 0.1832, 0.7977, 0.639], ["C", "2i", 0.1871, 0.5153, 0.2017], ["C", "2i", 0.1861, 0.5189, 0.8791], ["C", "2i", 0.2206, 0.6399, 0.3683], ["C", "2i", 0.2292, 0.6401, 0.9313], ["C", "2i", 0.2239, 0.1191, 0.4241], ["C", "2i", 0.2719, 0.7188, 0.5465], ["C", "2i", 0.4957, 0.9067, 0.1216], ["O", "2i", 0.4326, 0.6351, 0.3357], ["S", "2i", 0.2717, 0.0683, 0.8223]], "relaxed_in": "r²SCAN+rVV10", "starting_structure": "a measured one from the Crystallography Open Database"}, "ground_state": {"method": "r²SCAN+rVV10", "program": "dft", "energy_above_hull_meV_per_atom": 207}, "notes_on_the_results": {"notes": ["By their coarse meshes of k-points, the list's energies can be several meV off.", "Its volume ends 7% smaller than in the measured structure from which it began. The calculation leaves out thermal and zero-point expansion.", "Spins are opposed in all of the Mn–Mn pairs at 5.66 Å. The spins form alternating (110) layers, 5.2 Å apart.", "This is the lowest state found from eight collinear starts. The list's distances and energies, per Mn, are from rougher runs with fewer k-points, on the structure relaxed from parallel spins. With the two compared states relaxed and with the full k-points, this state lies 13.8 meV per Mn below parallel spins. The list leaves out further states, from 0.0 up.", "Other spin states of Mn were relaxed from the one that is given, of a net 5 μB per Mn, with any net moment held. They kept its symmetry, so another distortion could lower them. The state of 3 μB lies 914 meV per Mn higher. Holding a net 1 μB per Mn in place of 5 costs 1.8 eV with no atom moved, so that wasn't relaxed."]}}